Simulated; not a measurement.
{"formula": "AgCd2GaS4", "space_group": "Pmn2_1", "property": "point defect", "of": {"defect": "Li on Cd's site"}, "method": {"name": "HSE06 supercell at one k-point, with the atoms held where r²SCAN left them after a search in PBEsol, and corrected for its size", "program": "VASP 6.6.1, with our DFT code for the band gap and the permittivities, and pydefect 0.10.1 for the correction", "known_error": "Only two deep acceptors' levels were checked, which were 0.06 and 0.13 eV deeper than measured."}, "notes": ["Charges from +1 to −1 were calculated, in a supercell of 48 atoms whose images lie 9.6 Å apart. There, at one mean-value k-point, away from Γ, VASP relaxed eight defect structures with PBEsol, and then, with r²SCAN, the best at each charge that the defect held. A relaxation stops, often at its first step in the second functional, once it is predicted to gain under 4 meV more in the first or 8 meV in the second, and that gain is counted. One that runs out of steps may have up to 50 meV left. The size correction (after Kumagai and Oba) uses a static permittivity of 8.8 to 9.2 by axis.", "This Li has no valence electron left to give once the defect's charge is −1, so at +1 the further holes are on the host's atoms, some of which may have formed a new bond. Only the nearest neighbours are listed, so longer bonds may be left out.", "The remaining notes are on the crystal's structure and ground state.", "r²SCAN puts Cu's and Ag's filled d levels too high, so such a compound's gap is typically 0.6 to 1.1 eV too narrow, and can close."], "caution": "Some of these results are doubtful; see the notes after them.", "structure": {"cell": {"a": 8.178, "b": 6.926, "c": 6.631}, "sites": [["Ag", "2a", 0, 0.1596, 0], ["Cd", "4b", 0.2472, 0.3239, 0.496], ["Ga", "2a", 0, 0.8228, 0.4998], ["S", "2a", 0, 0.1338, 0.6146], ["S", "2a", 0, 0.8201, 0.1557], ["S", "4b", 0.2324, 0.6749, 0.6125]], "relaxed_in": "r²SCAN", "starting_structure": "a measured one from the Crystallography Open Database"}, "values": {"host_band_gap_eV": 2.22, "stable_charges": null, "transition_levels": [{"charges": "+1/0", "above_valence_band_eV": null, "below_conduction_band_eV": null}, {"charges": "0/-1", "above_valence_band_eV": null, "below_conduction_band_eV": null}]}, "ground_state": {"method": "r²SCAN", "program": "our DFT code", "energy_above_hull_meV_per_atom": 0, "magnetic_order": "none"}, "notes_on_the_results": {"notes": ["VASP then ran HSE06 on four of the defect's structures and on the perfect cell, with the atoms held. Those are the states that were stable in r²SCAN or might become so, and the hybrid hasn't tested any other charge. The valence-band top is the perfect cell's highest level, moved by r²SCAN's step from its k-point to the true top, and the gap of 2.2 eV is HSE06's by our DFT code.", "As the Fermi level rises through the gap, the defect's charge seems to go from +1 to 0, then −1. (+1/0) isn't settled: at a charge of 0, the study in r²SCAN, with self-interaction taken out, traps its hole, and the hybrid binds it less than that study does, and by under 0.6 eV if at all, on a structure from that study. The charge of +1 may not be stable at all, since the state at a charge of 0 may lie lower. (0/−1) isn't settled: at a charge of 0, the study in r²SCAN, with self-interaction taken out, traps its hole, and the hybrid binds it less than that study does, and by under 0.6 eV if at all, on a structure from that study. Whatever that state's energy, the charges +1 and −1 cross 0.17 eV above the valence-band top and 2.05 eV below the conduction-band bottom, so the acceptor level is at least that deep.", "Counting from the valence-band top, the study from r²SCAN's energies, in the same gap, has (0/−1) at 0.49 eV.", "At a charge of −1, it has 4 S at 2.43 to 2.47 Å, where Cd had 4 S at 2.53 to 2.55 Å. At a charge of +1, it has 4 S at 2.34 to 2.44 Å, where Cd had 4 S at 2.53 to 2.55 Å, and lies 0.4 Å off the site, and 2 S atoms have moved 1.0 to 1.1 Å off their sites.", "These further numbers aren't settled. A state at a charge of 0 isn't counted, since a carrier is bound less than in r²SCAN with its self-interaction taken out. If it is counted, then by HSE06's own states, at +1, 0 and −1, (+1/0) lies 0.12 eV above the valence-band top, and (0/−1) lies 0.21 eV above the valence-band top."]}, "run_times": {"this_property": ["Our DFT code, r²SCAN single point (16 atoms, 36 k-points): 11 s on 4 vCPUs (AMD EPYC).", "Our DFT code, HSE06 single point (16 atoms, 36 k-points): 1.9 min on 16 vCPUs (AMD EPYC).", "Our DFT code, r²SCAN single point with band energies (16 atoms, 54 k-points, bands at 4 k-points): 26 s on 4 vCPUs (AMD EPYC).", "Our DFT code, r²SCAN DFPT Γ-point phonons, permittivity and Born charges with their ground state (16 atoms, 48 k-points, 180-point k-mesh for the density and further k-points of its own for the field's response): 3.2 min on 16 vCPUs (AMD EPYC).", "pydefect, finite-size charge corrections, 14 runs: 2 to 5 s each on 4 vCPUs (AMD EPYC), summing to 35 s.", "Its runs, timed or not, include those on the perfect crystal, and the semilocal search for the defect's structures."]}}